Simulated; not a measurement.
{"formula": "MgTaRuIr", "space_group": "F-43m", "property": "relaxed structure and formation energy", "method": {"name": "r²SCAN", "program": "dft", "known_error": "On alloys and other crystals with few anions or none in our tests, it missed measured formation enthalpies by 0.05 eV per atom and volumes by 1.5% on average. Its competing phases and elements may have used any of our builds. Put on one zero, their energies agreed within 0.13 meV per atom in nine of ten, but about one magnetic run in fifty ended in another state."}, "notes": ["A learned potential took the relaxation's first steps, and DFT finished it. No distortion of lower symmetry was looked for, except any that an order of spins or orbitals brings, so the crystal may be unstable against one.", "The values with spin–orbit coupling rest on a further run, with no atom moved. All the others leave it out.", "The hull is built from a list of measured and predicted phases of these elements, in the same method. Most of those were relaxed by a learned potential and then loosely by DFT, which in a few left the potential's cell as it was.", "In our tests the cohesive energies of 22 transition metals missed by 0.4 eV per atom on average, and a compound carries its elements' errors in proportion.", "Our list of phases has no other structure of this formula, so none was compared.", "Its two gaps alone don't show whether spin–orbit coupling has inverted the bands.", "In an intermetallic compound, boride, carbide or silicide of a transition metal, the gap in r²SCAN can be too wide as well as too narrow."], "caution": "Some of these results are doubtful; see the notes after them.", "values": {"formation_energy_eV_per_atom": -0.634, "energy_above_hull_meV_per_atom": 0, "cohesive_energy_eV_per_atom": 6.41, "band_gap_eV": 0.08, "gap_is_direct": true, "least_direct_gap_eV": 0.08, "density_g_per_cm3": 13.67, "volume_Å3_per_atom": 15.14, "magnetic_order": "none", "formation_energy_with_spin_orbit_eV_per_atom": -0.637, "band_gap_with_spin_orbit_eV": 0.1, "least_direct_gap_with_spin_orbit_eV": 0.1, "dimensions_of_bonding": 3, "is_polar": false, "nearest_neighbours_Å": {"Mg–Ir": 2.7, "Mg–Ru": 2.7, "Ta–Ru": 2.7}, "neighbours": {"Mg": "4 Ir at 2.70 Å, 4 Ru at 2.70 Å and 6 Ta at 3.12 Å", "Ta": "4 Ru at 2.70 Å, 4 Ir at 2.70 Å and 6 Mg at 3.12 Å", "Ru": "4 Mg at 2.70 Å, 4 Ta at 2.70 Å and 6 Ir at 3.12 Å", "Ir": "4 Mg at 2.70 Å, 4 Ta at 2.70 Å and 6 Ru at 3.12 Å"}, "lowest_mixture_of_other_formulas": [{"formula": "Mg2TaIr3", "space_group": "Cmmm", "share_of_atoms": 0.5, "formation_energy_eV_per_atom": -0.649, "structure_is_from": "Alexandria"}, {"formula": "MgTa2Ru3", "space_group": "P4/mmm", "share_of_atoms": 0.5, "formation_energy_eV_per_atom": -0.479, "structure_is_from": "Alexandria"}], "energy_above_that_mixture_meV_per_atom": -70}, "structure": {"cell": {"a": 6.234}, "sites": [["Mg", "4a", 0, 0, 0], ["Ta", "4b", 0.5, 0.5, 0.5], ["Ru", "4c", 0.25, 0.25, 0.25], ["Ir", "4d", 0.75, 0.75, 0.75]], "relaxed_in": "r²SCAN", "before_relaxation": {"source": "a calculated one from the Open Quantum Materials Database", "space_group": "F-43m", "cell": {"a": 6.274}, "sites": [["Mg", "4a", 0, 0, 0], ["Ta", "4b", 0.5, 0.5, 0.5], ["Ru", "4c", 0.25, 0.25, 0.25], ["Ir", "4d", 0.75, 0.75, 0.75]]}}, "notes_on_the_results": {"notes": ["With a gap as narrow as this crystal's, r²SCAN can put the wrong valley lowest, as it does in Ge.", "The formation energy is relative to hcp Mg, bcc Ta, hcp Ru and fcc Ir.", "The relaxed crystal is itself among the listed phases, one from Alexandria.", "No lower state came from starting with parallel spins.", "The band gap is direct, at X."]}, "run_times": {"relaxation_and_ground_state": ["The learned potential PET-MAD, first guess at the structure, which DFT may not use (4 atoms): 9 s on 4 vCPUs (Intel Xeon).", "r²SCAN single point, 6 runs (4 atoms): from 4 s (6×6×6 k-mesh) to 9 s (8×8×8 k-mesh, spin-polarised, light settings) on 4 vCPUs (AMD EPYC), summing to 40 s.", "r²SCAN relaxation, 2 runs (4 atoms): 8 s (7×7×7 k-mesh, 5 steps) and 19 s (15×15×15 k-mesh, 4 steps) on 4 vCPUs (AMD EPYC).", "r²SCAN single point with band energies, 6 runs (4 atoms, 7×7×7 k-mesh): from 5 s (bands at 9 k-points) to 11 s (bands at 73 k-points) on 4 vCPUs (AMD EPYC), summing to 38 s.", "r²SCAN+SOC single point with band energies, 2 runs (4 atoms, 6×6×6 k-mesh): 7 s (bands at 8 k-points) and 8 s (with a search for the band edges over many further k-points) on 4 vCPUs (AMD EPYC).", "Together these used 8.6 vCPU-minutes."]}}